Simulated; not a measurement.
{"material": "AlN with Sr on 4.17% of the cation sites and Si on 4.17% of the cation sites, stress-free", "wanted": "its permittivity, stiffness and piezoelectric constants", "series": ["AlN with 2 X on cation sites and 2 Si on cation sites, in a cell of 48 formula units, stress-free: the element X changes", "AlN with 2 Sr on cation sites and 2 X on cation sites, in a cell of 48 formula units, stress-free: the element X changes", "AlN with n Sr on cation sites and n Si on cation sites, in a cell of 48 formula units, stress-free: the number n changes"], "method": "Plane-wave PAW DFT in our DFT code, at 0 K, in a neutral periodic cell of 48 formula units, Al44Sr2Si2N48, with a smooth cutoff centred at 570 eV (510 in HSE06). Structures were searched with the learned potential PET-MAD, and relaxed on the forces of r²SCAN+rVV10. The cations are in one fixed quasi-random arrangement. The cell's a and c are relaxed, and it keeps its hexagonal shape. Values in r²SCAN, PBEsol, LDA and HSE06 are each relaxed again in that functional, on its own lattice. Gaps are between the last filled and the first empty level on four k-points that include Γ, after a search for lower electronic states. Optical permittivities and Born charges are by perturbation theory, on k-points that our DFT code refines. The ions' harmonic response, the stiffness and the Berry phases are by finite differences on the k-point (¼, ¼, ¼), and in HSE06 on those four points.", "definitions": "Permittivities are relative and at fixed strain, stiffnesses are at fixed field, and piezoelectric constants are the proper ones. All are those of one domain, with no part from moving walls, hopping defects or a change of phase. Axis 3 is c, from a cation to the anion that it bonds along c, and the tensors are averaged about it. d33f = e33/C33 and e31f = e31 − e33·C13/C33 are a clamped film's, kt² = e33²/(e33² + ε₀·ε33·C33), and the sound speed is the longitudinal one at open circuit. The effective polar frequency is that at which one vibration with all the Born charges' strength would give the ions' part of the permittivity. The shifts are means along axis 3, for a field or a strain along it, and linearity is tested only there. Coordinations are Hoppe's effective ones.", "known_errors": ["Mean errors of r²SCAN+rVV10 against measurements at room temperature, with marks that were set beforehand: undoped wurtzites' stiffness, 5% on 15 values (mark 10%); undoped wurtzites' piezoelectric constants, 17% on 6 values (mark 20%); undoped wurtzites' static permittivity, 8% on 5 values (mark 15%); AlScN's stiffness, 5% on 14 values (mark 10%) and 8% on 6 changes with doping (mark 50%); AlScN's piezoelectric constants e, 10% on 11 values (mark 20%) and 22% on 2 changes with doping (mark 50%); AlScN's piezoelectric constants d, 13% on 7 values (mark 30%); d33 in wurtzite alloys other than AlScN, 57% on 4 values (mark 30%), which misses; their gain in d33, 37% on 6 changes with doping (mark 50%); AlN alloys' coupling, 36% on 7 values (mark 30%) and 65% on 2 changes with doping (mark 50%), which misses; AlN alloys' sound speed, 6% on 5 values (mark 7%) and 20% on 3 changes with doping (mark 50%); AlN alloys' static permittivity, 19% on 8 values (mark 20%); wurtzites' optical permittivity, 12% on 11 values (mark 10%) and 37% on 5 changes with doping (mark 50%), which misses.", "For AlN and its alloys alone, the sizes were off by these amounts: static permittivity −35 to +15% (9 values); constants e −13 to +24% (14 values); constants d −22 to +28% (9 values); coupling −4 to +94% (7 values); stiffness −16 to +14% (19 values); optical permittivity −6 to −3% (3 values).", "Most alloys' measured values are films' or resonators', and laboratories differ by up to about half, so that error may not all be the method's. Strained films, GaN's piezoelectric constants and hosts other than AlN, GaN and ZnO weren't checked against measurements.", "Against denser k-meshes, in three alloys, the semilocal permittivities, stiffnesses and e33 moved by 0.2% at most, and the shears' e by under 2%.", "In 8 polar cells VASP, along our DFT code's patterns of shifts, differed on average by 12.6% in the ions' part of ε33, 1.2% in e33 and 0.3% in C33.", "In 12 nitride alloys, the standard deviation between two or three quasi-random arrangements was 0 to 8% in e33, 1 to 12% in d33f and 0 to 5% in ε33."], "phases": {"wurtzite": {"static_permittivity_33": {"r²SCAN+rVV10": 10.31, "r²SCAN": 10.35, "PBEsol": 10.9, "LDA": 10.66, "HSE06": 10.21}, "static_permittivity_11": {"r²SCAN+rVV10": 8.19, "r²SCAN": 8.21, "PBEsol": 8.73, "LDA": 8.52, "HSE06": 8.13}, "optical_permittivity_33": {"r²SCAN+rVV10": 4.48, "r²SCAN": 4.47, "PBEsol": 4.89, "LDA": 4.79, "HSE06": 4.39}, "optical_permittivity_11": {"r²SCAN+rVV10": 4.32, "r²SCAN": 4.31, "PBEsol": 4.7, "LDA": 4.61, "HSE06": 4.24}, "e33_C_per_m2": {"r²SCAN+rVV10": 1.5, "r²SCAN": 1.46, "PBEsol": 1.56, "LDA": 1.63, "HSE06": 1.51}, "e31_C_per_m2": {"r²SCAN+rVV10": -0.51, "r²SCAN": -0.49, "PBEsol": -0.55, "LDA": -0.57, "HSE06": -0.52}, "e15_C_per_m2": {"r²SCAN+rVV10": -0.37, "r²SCAN": -0.35, "PBEsol": -0.39, "LDA": -0.42, "HSE06": -0.37}, "d33_pm_per_V": {"r²SCAN+rVV10": 5.4, "r²SCAN": 5.3, "PBEsol": 6.3, "LDA": 6.3, "HSE06": 5.6}, "d31_pm_per_V": {"r²SCAN+rVV10": -2.2, "r²SCAN": -2.1, "PBEsol": -2.6, "LDA": -2.6, "HSE06": -2.2}, "d15_pm_per_V": {"r²SCAN+rVV10": -3.4, "r²SCAN": -3.2, "PBEsol": -3.9, "LDA": -4.0, "HSE06": -3.3}, "d33f_pm_per_V": {"r²SCAN+rVV10": 4.13, "r²SCAN": 4.03, "PBEsol": 4.67, "LDA": 4.65, "HSE06": 4.2}, "e31f_C_per_m2": {"r²SCAN+rVV10": -0.96, "r²SCAN": -0.92, "PBEsol": -1.05, "LDA": -1.09, "HSE06": -0.98}, "thickness_coupling_kt2_percent": {"r²SCAN+rVV10": 6.4, "r²SCAN": 6.0, "PBEsol": 7.0, "LDA": 7.4, "HSE06": 6.6}, "C33_GPa": {"r²SCAN+rVV10": 362, "r²SCAN": 361, "PBEsol": 334, "LDA": 350, "HSE06": 359}, "C11_GPa": {"r²SCAN+rVV10": 372, "r²SCAN": 371, "PBEsol": 345, "LDA": 362, "HSE06": 372}, "C12_GPa": {"r²SCAN+rVV10": 136, "r²SCAN": 133, "PBEsol": 131, "LDA": 139, "HSE06": 136}, "C13_GPa": {"r²SCAN+rVV10": 108, "r²SCAN": 106, "PBEsol": 107, "LDA": 113, "HSE06": 110}, "C44_GPa": {"r²SCAN+rVV10": 111, "r²SCAN": 111, "PBEsol": 101, "LDA": 105, "HSE06": 111}, "sound_speed_along_c_km_per_s": {"r²SCAN+rVV10": 10.67, "r²SCAN": 10.65, "PBEsol": 10.32, "LDA": 10.46, "HSE06": 10.63}, "gap_eV": {"r²SCAN+rVV10": 3.88, "r²SCAN": 3.9, "PBEsol": 3.2, "LDA": 3.46, "HSE06": 4.68}, "lattice_constants_A": {"r²SCAN+rVV10": [3.129, 5.018], "r²SCAN": [3.133, 5.025], "PBEsol": [3.138, 5.027], "LDA": [3.113, 4.987], "HSE06": [3.13, 5.013]}, "what_explains_them_in_r²SCAN+rVV10": {"c_over_a": 1.604, "mean_u": 0.3818, "least_and_most_buckling_of_a_column_A": [0.29, 0.72], "volume_per_cation_site_A3": 21.28, "density_g_per_cm3": 3.399, "by_element": {"Al": {"coordination": 4.0, "bond_A": 1.895, "bader_charge_e": 2.5, "born_charge_11_33_e": [2.55, 2.7], "shift_against_N_pm_per_MV_per_cm": 0.26, "shift_against_N_pm_per_percent_of_strain": 0.93}, "Sr": {"coordination": 4.0, "bond_A": 2.334, "bader_charge_e": 1.4, "born_charge_11_33_e": [2.32, 2.32], "shift_against_N_pm_per_MV_per_cm": -0.09, "shift_against_N_pm_per_percent_of_strain": 1.66}, "Si": {"coordination": 4.0, "bond_A": 1.776, "bader_charge_e": 3.15, "born_charge_11_33_e": [3.08, 3.22], "shift_against_N_pm_per_MV_per_cm": 0.18, "shift_against_N_pm_per_percent_of_strain": 0.71}, "N": {"coordination": 3.8, "bond_A": 1.888, "bader_charge_e": -2.48, "born_charge_11_33_e": [-2.56, -2.7]}}, "largest_shear_stress_that_the_held_shape_leaves_GPa": 0.3, "effective_polar_frequency_11_33_per_cm": [650, 560], "ions'_part_of_the_permittivity_33": {"linear": 5.82, "between fields of ±1 MV/cm": 5.82}, "with_the_ions_clamped": {"e33_C_per_m2": -0.45, "C33_GPa": 458}, "ions'_part_of_e33_C_per_m2": {"linear": 1.94, "between strains of ±0.5%": 1.94}}}}, "changes": {"from": "AlN, stress-free", "the wurtzite phase's static permittivity along c": {"r²SCAN+rVV10": 1.16, "r²SCAN": 1.18, "PBEsol": 1.11, "LDA": 1.13, "HSE06": 1.06, "methods_agree_on_the_sign": "yes"}, "the wurtzite phase's e33, in C/m²": {"r²SCAN+rVV10": -0.01, "r²SCAN": 0.0, "PBEsol": -0.03, "LDA": -0.01, "HSE06": -0.02, "methods_agree_on_the_sign": "too close to tell"}, "the wurtzite phase's d33 with its plane clamped, in pm/V": {"r²SCAN+rVV10": 0.21, "r²SCAN": 0.22, "PBEsol": 0.19, "LDA": 0.22, "HSE06": 0.18, "methods_agree_on_the_sign": "yes"}, "the wurtzite phase's thickness coupling kt², in %": {"r²SCAN+rVV10": -0.4, "r²SCAN": -0.4, "PBEsol": -0.6, "LDA": -0.5, "HSE06": -0.5, "methods_agree_on_the_sign": "yes"}, "the wurtzite phase's C33, in GPa": {"r²SCAN+rVV10": -22, "r²SCAN": -23, "PBEsol": -20, "LDA": -21, "HSE06": -22, "methods_agree_on_the_sign": "yes"}}, "r²SCAN+rVV10_structure_of_the_wurtzite_phase": {"cell_A": [[9.388, 0.0, 0.0], [0.0, 10.84, 0.0], [0.0, 0.0, 10.037]], "fractional_positions": {"Al": "0.9971 0.0015 0.0025; 0.1650 0.2526 0.9990; 0.9992 0.1676 0.2492; 0.1647 0.4164 0.2500; 0.9987 0.9984 0.4974; 0.1670 0.2575 0.4978; 0.9998 0.1678 0.7483; 0.1627 0.4186 0.7464; 0.0003 0.4996 0.9979; 0.1651 0.7469 0.0011; 0.0001 0.6643 0.2512; 0.1634 0.9151 0.2452; 0.9960 0.5006 0.5029; 0.1584 0.7480 0.4994; 0.9990 0.6663 0.7490; 0.1591 0.9146 0.7639; 0.3332 0.9978 0.9868; 0.5035 0.2495 0.0121; 0.3310 0.1696 0.2429; 0.4977 0.4188 0.2402; 0.4970 0.2511 0.4912; 0.3327 0.1617 0.7616; 0.3317 0.5013 0.0092; 0.5033 0.7442 0.9991; 0.3322 0.6661 0.2509; 0.5051 0.9157 0.2444; 0.5059 0.7468 0.4973; 0.3279 0.6723 0.7453; 0.5043 0.9117 0.7627; 0.6695 0.0002 0.0008; 0.8320 0.2495 0.9971; 0.6693 0.1652 0.2513; 0.8374 0.4156 0.2503; 0.6698 0.9962 0.4986; 0.8327 0.2479 0.5002; 0.6639 0.1576 0.7448; 0.8363 0.4185 0.7481; 0.6716 0.5028 0.0083; 0.8329 0.7504 0.9977; 0.8324 0.9187 0.2524; 0.6733 0.5022 0.4950; 0.8357 0.7528 0.4990; 0.6741 0.6698 0.7470; 0.8367 0.9175 0.7495", "Sr": "0.3361 0.0058 0.5130; 0.4992 0.4132 0.7528", "Si": "0.3266 0.5056 0.4969; 0.6692 0.6679 0.2524", "N": "0.9960 0.0016 0.1898; 0.1613 0.2529 0.1862; 0.0016 0.1685 0.4407; 0.1691 0.4277 0.4406; 0.0020 0.0021 0.6901; 0.1692 0.2503 0.6905; 0.9998 0.1673 0.9385; 0.1695 0.4193 0.9372; 0.9998 0.4999 0.1884; 0.1665 0.7457 0.1893; 0.9950 0.6620 0.4401; 0.1402 0.9010 0.4271; 0.0000 0.4996 0.6914; 0.1619 0.7546 0.6906; 0.9982 0.6657 0.9404; 0.1578 0.9123 0.9522; 0.3342 0.9979 0.1893; 0.5054 0.2487 0.1980; 0.3281 0.2010 0.4207; 0.4915 0.4294 0.4466; 0.3310 0.9920 0.7501; 0.4940 0.2118 0.6717; 0.3353 0.1736 0.9503; 0.5031 0.4194 0.9885; 0.3274 0.5023 0.1969; 0.5103 0.7393 0.1916; 0.3329 0.6620 0.4407; 0.5283 0.8995 0.4257; 0.3030 0.5172 0.6664; 0.5014 0.7480 0.6886; 0.3339 0.6650 0.9381; 0.5077 0.9100 0.9516; 0.6704 0.0012 0.1879; 0.8322 0.2515 0.1879; 0.6680 0.1653 0.4391; 0.8356 0.4126 0.4374; 0.6681 0.9916 0.6908; 0.8302 0.2498 0.6907; 0.6647 0.1665 0.9376; 0.8323 0.4169 0.9406; 0.6730 0.5121 0.2011; 0.8244 0.7463 0.1931; 0.6718 0.6657 0.4280; 0.8344 0.9174 0.4402; 0.6972 0.5165 0.6750; 0.8377 0.7544 0.6885; 0.6694 0.6647 0.9381; 0.8341 0.9162 0.9403"}}, "run_times": ["one phase's search with PET-MAD, and its r²SCAN+rVV10 relaxations in our DFT code, 2 runs (96 atoms): 251 to 276 s each on 8 vCPUs (Intel Xeon).", "r²SCAN+rVV10 relaxations and responses to fields and strains, for 1 phase, in our DFT code (96 atoms): 3,952 s on 16 vCPUs (Intel Xeon).", "the phases relaxed again in r²SCAN, in our DFT code, with steps from PET-MAD (96 atoms): 65 s on 8 vCPUs (Intel Xeon).", "r²SCAN relaxations and responses to fields and strains, for 1 phase, in our DFT code (96 atoms): 2,575 s on 16 vCPUs (Intel Xeon).", "the phases relaxed again in PBEsol, in our DFT code, with steps from PET-MAD (96 atoms): 125 s on 8 vCPUs (Intel Xeon).", "PBEsol relaxations and responses to fields and strains, for 1 phase, in our DFT code (96 atoms): 623 s on 16 vCPUs (Intel Xeon).", "the phases relaxed again in LDA, in our DFT code, with steps from PET-MAD (96 atoms): 98 s on 8 vCPUs (Intel Xeon).", "LDA relaxations and responses to fields and strains, for 1 phase, in our DFT code (96 atoms): 462 s on 16 vCPUs (AMD EPYC).", "HSE06 relaxations and responses to fields and strains, for 1 phase, in our DFT code (96 atoms): 5,173 s on 16 vCPUs (Intel Xeon)."]}